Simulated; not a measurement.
{"formula": "K2NiTe2", "space_group": "Immm", "property": "spin–orbit splittings at the band edges", "method": {"name": "r²SCAN with spin–orbit coupling", "program": "dft", "known_error": "In our tests on 11 semiconductors with no atom heavier than tellurium, r²SCAN's split-off energies were typically 5% under the measured ones (in Carrier and Wei, arXiv:cond-mat/0403409), while its gaps are usually too narrow, and its spin splittings have had only one test against measurement (Sakano et al., arXiv:1205.3005)."}, "notes": ["The bands, and so the gap, were made self-consistent with spin–orbit coupling, with no atom moved.", "The crystal has an inversion, which with time reversal keeps every level twofold, so no band's spins are split.", "Coordinates of k are in the reciprocal axes of the conventional cell.", "The remaining notes are on the crystal's structure and ground state.", "Without spin–orbit coupling, a narrow gap in r²SCAN+rVV10 of a compound of Sb, Te, Hg or Tl can be too wide as well as too narrow."], "caution": "The crystal's structure or ground state is in some doubt; see the notes after the results.", "structure": {"cell": {"a": 3.821, "b": 7.837, "c": 10.192}, "sites": [["K", "4i", 0, 0, 0.3013], ["Ni", "2b", 0, 0.5, 0.5], ["Te", "4g", 0, 0.2124, 0]], "relaxed_in": "r²SCAN+rVV10", "starting_structure": "a calculated one, made by putting other elements into a structure from the Materials Project or the Crystallography Open Database and relaxing it with the learned potential PET-OMat"}, "values": {"r²SCAN_gap_without_the_coupling_eV": 0.62, "r²SCAN_gap_with_the_coupling_eV": 0.62, "valence_top_at": "zone-boundary point k = (0, 0, 1)", "conduction_bottom_at": "near k = (0.26, 0.5, 0.01)", "valence_spin_splitting_meV": 0, "valence_spin_splitting_coefficient_α_eV_Å": 0, "conduction_spin_splitting_meV": 0, "conduction_spin_splitting_coefficient_α_eV_Å": 0}, "ground_state": {"method": "r²SCAN+rVV10", "program": "dft", "energy_above_hull_meV_per_atom": 36, "magnetic_order": "none"}, "notes_on_the_results": {"notes": ["Without the coupling, neither edge is a threefold level that lies clear of the other bands, so no split-off energy is given.", "The remaining notes are on the crystal's structure and ground state.", "Learned potentials relaxed some other structures of this formula and put them higher, and DFT didn't calculate them, so one may still be lower."]}, "run_times": {"this_property": ["r²SCAN single point, 2 runs (5 atoms): 5 s (72 k-points) and 14 s (288 k-points) on 4 vCPUs (Intel Xeon).", "r²SCAN single point with band energies, 3 runs (5 atoms, 135 k-points): from 12 s (bands at 29 k-points) to 17 s (bands at 162 k-points) on 4 vCPUs (Intel Xeon), summing to 41 s.", "r²SCAN+SOC single point with band energies (5 atoms, 135 k-points, with a search for the band edges over many further k-points): 12 s on 16 vCPUs (Intel Xeon).", "Together these used 7.2 vCPU-minutes."]}}